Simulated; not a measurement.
{"formula": "FeBr3", "space_group": "R-3", "property": "magnetocrystalline anisotropy and orbital moments", "method": {"name": "r²SCAN with spin–orbit coupling, in the projected form, by second variation", "program": "dft", "known_error": "On insulators with first-row d³ or high-spin d⁵ ions in our tests, it missed the measured anisotropy by up to 0.35 meV per magnetic atom. On eight of those in the DFT code, second variation missed by up to 0.13 meV, which was half of that crystal's measured value, and gave the wrong sign for one with a tiny anisotropy. r²SCAN has no unique form for spins that can tilt. On 60 random magnets with small cells, in the DFT code but with older PAW data and coarser k-meshes, the spin–orbit part in its multicollinear form, which we trust less, differed from the projected form's by a median of 21%, and had the other sign for 6. In the projected form, second variation came within 10% of self-consistent runs for 56 of the 58 of those that had both."}, "notes": ["The anisotropy is for 0 K, and includes the dipolar energy. We haven't tested the orbital moments against measurements.", "The remaining notes are on the crystal's structure and ground state.", "In our tests on five chlorides and bromides, the gap in r²SCAN with a U was up to 1.5 eV too narrow.", "r²SCAN+U+rVV10 can choose the wrong magnetic order, or give one to a crystal that really has none."], "caution": "Some of these results are doubtful; see the notes after them.", "values": {"anisotropy_constant_MJ_per_m3": -0.12, "anisotropy_energy_meV_per_magnetic_atom": -0.08, "easy_plane_at_right_angles_to": "c", "direction_is_clear_of_the_known_error": false, "orbital_moments_μB": {"spins along c": {"Fe": 0.063, "Br": 0.018}, "spins along a": {"Fe": 0.061, "Br": 0.017}}}, "structure": {"cell": {"a": 6.43, "c": 18.416}, "sites": [["Fe", "6c", 0, 0, 0.1664], ["Br", "18f", 0.0009, 0.3529, 0.4202]], "relaxed_in": "r²SCAN+U+rVV10 (U = 2.5 eV on Fe)", "starting_structure": "a calculated one from the Materials Project"}, "ground_state": {"method": "r²SCAN+U+rVV10", "program": "dft", "energy_above_hull_meV_per_atom": 0, "magnetic_order": "antiferromagnetic"}, "notes_on_the_results": {"notes": ["In the calculated order, spins are parallel out to 3.71 Å, and opposed in all of the Fe–Fe pairs at 6.13 Å and in none at 6.43 Å. The real crystal's pattern can be another.", "Spin–orbit coupling is added to the collinear state by second variation. In r²SCAN the spin moments within atomic spheres are Fe ±3.93, Br ±0.23 μB. This calculation leaves out the U, so its moments and gap differ from the ground state's. Without spin–orbit coupling, and on a rough k-mesh, the gap is about 1.0 eV.", "The spins come out lying in the plane at right angles to c. Along c they cost 0.080 meV per magnetic atom more, so K = −0.117 MJ/m³. In our tests on insulators semilocal functionals have missed by as much as this K, so which direction is easiest is in some doubt.", "In meV per magnetic atom, the energy along a less that along c is made of +0.025 from spin–orbit coupling in second variation and −0.105 from the dipolar fields between the atoms (without a sample's shape). Half the change in each element's spin–orbit energy is Fe +0.060, Br −0.036. That splits what two elements cause together equally between them, and would add up to the first part if second order were exact.", "Orbital moments are means over a site's atoms, projected on orthogonalised (Löwdin) atomic orbitals, in second variation, and positive where parallel to the atom's spin.", "The dipolar part is summed over the spin density of the run without spin–orbit coupling. It leaves out each atom's field on itself, taking an atom to be all the points that lie nearest to it.", "In its projected form, r²SCAN sees the spin density only along the direction that is being tested, so a tilt of the spins away from that direction has no exchange field.", "The finest k-mesh has 200 points, with a smearing of 0.05 eV. The directions are compared by their free energies at that smearing. The PAW data and the cutoff, of 561 eV, are the defaults of the DFT code."]}, "run_times": {"this_property": ["r²SCAN single point (16 atoms, 25 k-points, spin-polarised): 13 s on 4 vCPUs (Intel Xeon).", "NumPy and SciPy, dipolar sum over the spin density: 13 s on 4 vCPUs (Intel Xeon).", "r²SCAN single point with force-theorem magnetic anisotropy, continued from the converged state, 2 runs (16 atoms, 25 k-points, spin-polarised): 41 s and 1.7 min (200-point k-mesh for the non-self-consistent bands) on 4 vCPUs (Intel Xeon).", "Together these used 11 vCPU-minutes."]}}